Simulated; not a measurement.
{"formula": "CrCm2SbO7", "space_group": "Imma", "property": "Mössbauer parameters", "of": {"nucleus": "121Sb"}, "method": {"name": "r²SCAN", "program": "dft", "known_error": "In our tests its isomer shifts missed 16 measured ones by 0.5 mm/s on average, and its quadrupole couplings missed 83 measured ones of various elements, three of them Sb's, by 10% in the median."}, "notes": ["The parameters are for atoms at rest. Velocities are for the γ ray of 37.13 keV. They are calculated without the U, on the structure and in the magnetic order that r²SCAN+U gave. The coupling is eQVzz, for the ground level's tabulated quadrupole moment Q of −543 mb (Stone, IAEA, INDC(NDS)-0833, 2021).", "The hyperfine field rests on the calculated magnetic order, leaves out its orbital and dipolar parts, and isn't given as a value. At Sb in Pd₂MnSb it was 15% too large (Phys. Rev. C 13, OSTI 7362589).", "The isomer shift is against InSb, from the density at the nucleus by a straight line that is fitted to the measured shifts of 16 sites. In our tests that line put InSb itself at +0.47 mm/s, and not at zero. How well it ranks similar crystals hasn't been tested.", "Spin–orbit coupling is left out, which can move the gradients at and beside Cm and Sb. In our tests it moved some heavy elements' by next to nothing, and Bi's in Bi₂Se₃ by over half.", "The gradients are those of the magnetic state, whose order, uneven filling of the orbitals or slight distortion can give a site a gradient or an asymmetry that the structure's symmetry forbids.", "The remaining notes are on the crystal's structure and ground state.", "Nearly all the compounds of Cm from which the hull is built are copies of like elements' compounds, so a missing competing phase is likelier than usual.", "In our tests on oxides, the gap in r²SCAN with a U missed measured ones by 0.5 eV on average, and was about as often too wide as too narrow.", "r²SCAN+U can choose the wrong magnetic order, or give one to a crystal that really has none."], "caution": "The crystal's structure or ground state is in some doubt; see the notes after the results.", "structure": {"cell": {"a": 7.341, "b": 7.38, "c": 10.346}, "sites": [["Cr", "4c", 0.25, 0.25, 0.25], ["Cm", "4a", 0, 0, 0], ["Cm", "4d", 0.25, 0.25, 0.75], ["Sb", "4b", 0, 0, 0.5], ["O", "4e", 0, 0.25, 0.166], ["O", "4e", 0, 0.25, 0.5765], ["O", "4e", 0, 0.25, 0.8728], ["O", "16j", 0.1993, 0.0427, 0.3746]], "relaxed_in": "r²SCAN+U (U = 1 eV on Cr)", "starting_structure": "a guess, made by putting other elements into another crystal's structure, with its cell estimated from like compounds, by learned potentials and a fit to DFT's volumes"}, "values": {"sites": {"Sb": {"isomer_shift_mm_per_s": 7.7, "quadrupole_coupling_mm_per_s": -5.18, "Vzz_1e21_V_per_m2": 11.8, "asymmetry": 0.24, "Vzz_axis": "at 85° to its shortest bond (to O)", "contact_hyperfine_field_T": null}}}, "ground_state": {"method": "r²SCAN+U", "program": "dft", "energy_above_hull_meV_per_atom": 2, "magnetic_order": "ferrimagnetic"}, "notes_on_the_results": {"notes": ["At Sb the calculation gives a contact hyperfine field of +16.9 to +22.4 T, counted as positive along the crystal's net spin moment.", "By Löwdin's projections, Sb's valence shell holds 1.00 s and 1.76 p electrons, of which the p orbital along the axis of Vzz holds 0.58 electrons, and the two across it 0.59 each on average. These counts move charge from anions to cations, so they compare only between sites with like neighbours, and to about 0.03 electron. In our tests an imbalance of under 0.2 electron followed the gradient poorly. In a few test crystals an s electron was worth about −19 mm/s of shift, and a p electron +1.", "The remaining notes are on the crystal's structure and ground state.", "In rougher runs, whose k-points may differ, another magnetic order lies only 2.6 meV per Cr or Cm atom above the one that is given, and has a gap in r²SCAN+U that is about 0.4 eV wider."]}, "run_times": {"this_property": ["r²SCAN single point, 3 runs (22 atoms, spin-polarised): from 16 s (3×3×3 k-mesh) to 2.4 min (5×5×5 k-mesh) on 16 vCPUs, summing to 3.5 min.", "r²SCAN single point with electric field gradients (22 atoms, 5×5×5 k-mesh, spin-polarised): 1.8 min on 16 vCPUs (Intel Xeon).", "Together these used 85 vCPU-minutes."]}}